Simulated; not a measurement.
{"formula": "YMgAu2", "space_group": "Fm-3m", "property": "relaxed structure and formation energy", "method": {"name": "r²SCAN", "program": "our DFT code", "known_error": "On alloys and other crystals with few anions or none in our tests, it missed measured formation enthalpies by 0.05 eV per atom and volumes by 1.5% on average. Its competing phases and elements may have used any of our builds. Put on one zero, their energies agreed within 0.13 meV per atom in nine of ten, but about one magnetic run in fifty ended in another state."}, "notes": ["A learned potential took the relaxation's first steps, and DFT finished it. No distortion of lower symmetry was looked for, except any that an order of spins or orbitals brings, so the crystal may be unstable against one.", "The values with spin–orbit coupling rest on a further run, with no atom moved. All the others leave it out. In our tests on six compounds, our DFT code and VASP differed by 0.01 eV per atom on average in the coupling's effect on the formation energy.", "The hull is built from a list of measured and predicted phases of these elements, in the same method. Most of those were relaxed by a learned potential and then loosely by DFT, which in a few left the potential's cell as it was.", "In our tests the cohesive energies of 22 transition metals missed by 0.4 eV per atom on average, and a compound carries its elements' errors in proportion.", "The states at the Fermi level are averaged over about 0.1 eV.", "The formation energy is relative to hcp Y (ferromagnetic in r²SCAN, unlike the real metal; the moments lower that metal by about 40 meV per Y atom), hcp Mg and fcc Au.", "The relaxed crystal is itself among the listed phases, one from the Materials Project."], "values": {"formation_energy_eV_per_atom": -0.81, "energy_above_hull_meV_per_atom": 9, "cohesive_energy_eV_per_atom": 3.98, "band_gap_eV": 0.0, "states_at_fermi_level_per_eV_per_atom": 0.47, "unenhanced_sommerfeld_coefficient_mJ_per_K2_per_mol_of_atoms": 1.11, "density_g_per_cm3": 10.27, "volume_Å3_per_atom": 20.51, "magnetic_order": "none", "formation_energy_with_spin_orbit_eV_per_atom": -0.828, "band_gap_with_spin_orbit_eV": 0.0, "states_at_fermi_level_with_spin_orbit_per_eV_per_atom": 0.49, "dimensions_of_bonding": 3, "is_polar": false, "nearest_neighbours_Å": {"Mg–Au": 2.99, "Y–Au": 2.99}, "neighbours": {"Y": "8 Au at 2.99 Å and 6 Mg at 3.45 Å", "Mg": "8 Au at 2.99 Å and 6 Y at 3.45 Å", "Au": "4 Y at 2.99 Å, 4 Mg at 2.99 Å and 6 Au at 3.45 Å"}, "lowest_mixture_of_other_formulas": [{"formula": "Y4Mg3Au10", "space_group": "Cmce", "share_of_atoms": 0.444, "formation_energy_eV_per_atom": -0.835, "structure_is_by_analogy": true}, {"formula": "Y3Mg2Au4", "space_group": "Amm2", "share_of_atoms": 0.437, "formation_energy_eV_per_atom": -0.816, "structure_is_by_analogy": true}, {"formula": "Mg5Au3", "space_group": "I4/mcm", "share_of_atoms": 0.119, "formation_energy_eV_per_atom": -0.542, "structure_is_from": "Alexandria"}], "energy_above_that_mixture_meV_per_atom": -18}, "structure": {"cell": {"a": 6.897}, "sites": [["Y", "4a", 0, 0, 0], ["Mg", "4b", 0.5, 0.5, 0.5], ["Au", "8c", 0.25, 0.25, 0.25]], "relaxed_in": "r²SCAN", "before_relaxation": {"source": "a calculated one from the Materials Project", "space_group": "Fm-3m", "cell": {"a": 6.892}, "sites": [["Y", "4a", 0, 0, 0], ["Mg", "4b", 0.5, 0.5, 0.5], ["Au", "8c", 0.25, 0.25, 0.25]]}}, "notes_on_the_results": {"notes": ["The crystal lies 9 meV per atom above another structure of this formula, one from OQMD in space group P6_3/mmc. That structure has a formation energy of −0.819 eV per atom and 21.1 Å³ per atom, and is listed with 8 atoms in its primitive cell. On its own mesh of k-points, that structure's gap is zero in r²SCAN.", "No lower state came from starting with parallel or opposed spins."]}, "run_times": {"relaxation_and_ground_state": ["The learned potential PET-MAD, first guess at the structure, which DFT may not use (4 atoms): 12 s on 4 vCPUs (AMD EPYC).", "Our DFT code, r²SCAN single point, 9 runs: from 3 s (4 atoms, 432 k-points, light settings) to 15 s (8 atoms, 256 k-points, spin-polarised, light settings) on 4 vCPUs (AMD EPYC), summing to 63 s.", "Our DFT code, r²SCAN relaxation, 2 runs (4 atoms): 8 s (432 k-points, 5 steps) and 12 s (14×14×14 k-mesh, 4 steps) on 4 vCPUs (AMD EPYC).", "Our DFT code, r²SCAN single point with band energies (4 atoms, 8×8×8 k-mesh, bands at 108 k-points): 8 s on 4 vCPUs (AMD EPYC).", "Our DFT code, r²SCAN single point with density of states (4 atoms, 12×12×12 k-mesh): 11 s on 4 vCPUs (AMD EPYC).", "Our DFT code, r²SCAN+SOC single point with density of states (4 atoms, 12×12×12 k-mesh): 9 s on 16 vCPUs (AMD EPYC).", "Together these used 10 vCPU-minutes."]}}